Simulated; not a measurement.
{"formula": "HgAl2Se4", "space_group": "Fd-3m", "property": "Bader charges", "method": {"name": "r²SCAN, with Bader's analysis of the density", "program": "our DFT code", "known_error": "In our tests on over 100 crystals, our DFT code's and VASP's mean charges of an element differed by 0.01 e in the median, and by about 0.3 e at most, in perchlorates, where our DFT code's match a calculation with all the electrons."}, "notes": ["A Bader charge is not an oxidation state: in a salt it's usually smaller, and in an alloy it also counts how the atoms share the space.", "Our own script averages the atoms' charges, and gives any maximum of the density on a bond between two like atoms of a non-metal or metalloid to those atoms.", "The values leave out spin–orbit coupling.", "The remaining notes are on the crystal's structure and ground state.", "A real form can lie above another if it is made at high pressure or temperature. DFT can also misrank two forms, as r²SCAN puts rutile above anatase, and hcp Co above bcc.", "With spin–orbit coupling a gap in r²SCAN is usually too narrow, so it needn't be nearer the real one than the gap without."], "caution": "The crystal's structure or ground state is in some doubt; see the notes after the results.", "structure": {"origin_choice": 2, "cell": {"a": 10.89}, "sites": [["Hg", "8a", 0.125, 0.125, 0.125], ["Al", "16d", 0.5, 0.5, 0.5], ["Se", "32e", 0.2642, 0.2642, 0.2642]], "relaxed_in": "r²SCAN", "starting_structure": "a calculated one from the Materials Project"}, "values": {"mean_charges_e": {"Hg": 0.44, "Al": 2.22, "Se": -1.22}, "mean_basin_volumes_Å3": {"Hg": 26.3, "Al": 5.8, "Se": 30.9}}, "ground_state": {"method": "r²SCAN", "program": "our DFT code", "energy_above_hull_meV_per_atom": 55, "magnetic_order": "none"}, "notes_on_the_results": {"notes": ["The remaining notes are on the crystal's structure and ground state.", "The crystal lies 55 meV per atom above another structure of this formula, a measured one (COD 1537368) in space group I-4.", "Without spin–orbit coupling, a narrow gap in r²SCAN of a compound of Sb, Te, Hg or Tl can be too wide as well as too narrow."]}, "run_times": {"this_property": ["Our DFT code, r²SCAN single point with Bader charges (14 atoms, 5×5×5 k-mesh): 17 s on 4 vCPUs (AMD EPYC)."]}}